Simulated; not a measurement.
{"formula": "Pd2IrSe6", "space_group": "C2/m", "property": "electric field gradients and quadrupole couplings", "method": {"name": "r²SCAN+rVV10", "program": "dft", "known_error": "These runs use's own PAW data, which differ from the ground state's."}, "notes": ["The gradients are for atoms at rest. Vzz is the tensor's principal value of largest size. A coupling is the size of eQVzz/h, for the isotope's tabulated quadrupole moment Q (Stone, IAEA, INDC(NDS)-0833, 2021). A site's number counts its element's sites in the structure's order.", "Spin–orbit coupling is left out, which can move the gradients at and beside Ir. In our tests it moved some heavy elements' by next to nothing, and Bi's in Bi₂Se₃ by over half."], "caution": "Some of these results are doubtful; see the notes after them.", "structure": {"cell": {"a": 11.861, "b": 3.722, "c": 8.152, "beta": 94.54}, "sites": [["Pd", "4i", 0.3321, 0, 0.6686], ["Ir", "2a", 0, 0, 0], ["Se", "4i", 0.1961, 0, 0.1297], ["Se", "4i", 0.1347, 0, 0.5281], ["Se", "4i", 0.5298, 0, 0.8061]], "relaxed_in": "r²SCAN+rVV10", "starting_structure": "a calculated one from the Alexandria database"}, "values": {"sites": {"Pd": {"Vzz_1e21_V_per_m2": null}, "Ir": {"Vzz_1e21_V_per_m2": 12.0, "asymmetry": 0.22, "Vzz_axis": "at 60° to its shortest bond (to Se)", "isotope": "191Ir", "quadrupole_coupling_size_MHz": 237, "highest_NQR_line_MHz": 119}, "Se1": {"Vzz_1e21_V_per_m2": -8.51, "asymmetry": 0.93}, "Se2": {"Vzz_1e21_V_per_m2": 4.05, "asymmetry": 0.31}, "Se3": {"Vzz_1e21_V_per_m2": 9.87, "asymmetry": 0.23}}}, "ground_state": {"method": "r²SCAN+rVV10", "program": "dft", "energy_above_hull_meV_per_atom": 11, "magnetic_order": "none"}, "notes_on_the_results": {"notes": ["In 10²¹ V/m², Vzz comes out as +2.4 (asymmetry 0.07) at Pd. That isn't given as a value, since it's what is left of large parts that cancel, on which our codes have disagreed.", "By Löwdin's projections in the DFT code, Ir's d orbitals hold 7.90 electrons, and dxy + dx²−y² − (dxz + dyz)/2 − dz² is +0.01, with z along the axis of Vzz. These counts move charge from anions to cations, so they compare only between sites with like neighbours, and to about 0.03 electron. A positive imbalance makes Vzz more positive, but uneven p orbitals, which aren't counted, often outweigh it.", "The gradient at Ir is less sure than the known error says.", "At Se1, Se2 and Se3, a coarser mesh of k-points may change the gradient by up to a quarter, or by 0.04 × 10²¹ V/m² where it is small.", "Where the asymmetry is near 1, Vzz's sign and axis say little.", "The remaining notes are on the crystal's structure and ground state.", "The crystal's relaxation moved far from the starting structure."]}, "run_times": {"this_property": ["r²SCAN+rVV10 single point with electric field gradients (9 atoms, 2,400 k-points): 83 s on 16 vCPUs (Intel Xeon).", "r²SCAN+rVV10 single point with electric field gradients on a coarser k-mesh as a check (9 atoms, 1,152 k-points): 2.2 min on 4 vCPUs (Intel Xeon).", "r²SCAN+rVV10 single point (9 atoms, 540 k-points): 17 s on 16 vCPUs (AMD EPYC).", "Together these used 35 vCPU-minutes."]}}